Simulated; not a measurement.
{"formula": "Tl2SrBe2F8", "space_group": "C2", "property": "spin–orbit splittings at the band edges", "method": {"name": "r²SCAN with spin–orbit coupling", "program": "dft", "known_error": "In our tests on 11 semiconductors with no atom heavier than tellurium, r²SCAN's split-off energies were typically 5% under the measured ones (in Carrier and Wei, arXiv:cond-mat/0403409), while its gaps are usually too narrow, and its spin splittings have had only one test against measurement (Sakano et al., arXiv:1205.3005)."}, "notes": ["The bands, and so the gap, were made self-consistent with spin–orbit coupling, with no atom moved.", "Coordinates of k are in the reciprocal axes of the conventional cell.", "The remaining notes are on the crystal's structure and ground state.", "Without spin–orbit coupling, the gap in r²SCAN+rVV10 of a halide of Tl or Pb is typically about 10% too narrow.", "With spin–orbit coupling a gap in r²SCAN+rVV10 is usually too narrow, so it needn't be nearer the real one than the gap without."], "values": {"r²SCAN_gap_without_the_coupling_eV": 5.19, "r²SCAN_gap_with_the_coupling_eV": 4.85, "valence_top_at": "near k = (0.67, 0, 0.08)", "conduction_bottom_at": "near k = (0, 0.67, 0.08)", "valence_spin_splitting_meV": 4, "conduction_spin_splitting_meV": 130}, "structure": {"cell": {"a": 9.433, "b": 5.433, "c": 7.853, "beta": 113.12}, "sites": [["Tl", "4c", 0.2051, 0, 0.615], ["Sr", "2a", 0, 0.0402, 0], ["Be", "4c", 0.1041, 0.4926, 0.8141], ["F", "4c", 0.0042, 0.2722, 0.2788], ["F", "4c", 0.0124, 0.7351, 0.7695], ["F", "4c", 0.1699, 0.4359, 0.0247], ["F", "4c", 0.2377, 0.4965, 0.7471]], "relaxed_in": "r²SCAN+rVV10", "starting_structure": "a guess, made by putting other elements into another crystal's structure, and relaxing or resizing it with learned potentials"}, "ground_state": {"method": "r²SCAN+rVV10", "program": "dft", "energy_above_hull_meV_per_atom": 0, "magnetic_order": "none"}, "notes_on_the_results": {"notes": ["Without the coupling, neither edge is a threefold level that lies clear of the other bands, so no split-off energy is given.", "Spins at the valence edge: the band's two branches lie 4.3 meV apart. The edge is a valley away from the k-points at which time reversal makes them meet, so it has no linear coefficient.", "Spins at the conduction edge: the band's two branches lie 132 meV apart, with their spins along [0 1 0]. The edge is a valley away from the k-points at which time reversal makes them meet, so it has no linear coefficient. Of such points the band comes nearest to the edge at the zone-boundary point k = (1, 0, 0), 340 meV higher, near which its branches part by 2αk, with α of 1.25 eV Å along [1 0 0], 0.55 along [0 1 0], and next to nothing at right angles to both."]}, "run_times": {"this_property": ["r²SCAN single point, 2 runs (13 atoms): 9 s (60 k-points) and 25 s (192 k-points) on 4 vCPUs.", "r²SCAN single point with band energies (13 atoms, 60 k-points, bands at 115 k-points): 13 s on 16 vCPUs (AMD EPYC).", "r²SCAN single point with band energies, 2 runs (13 atoms, 60 k-points): 12 s (bands at 15 k-points) and 14 s (bands at 35 k-points) on 4 vCPUs (AMD EPYC).", "r²SCAN+SOC single point with band energies (13 atoms, 60 k-points, with a search for the band edges over many further k-points): 32 s on 16 vCPUs (AMD EPYC).", "Together these used 16 vCPU-minutes."]}}